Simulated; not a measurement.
{"formula": "Ba5Sr2Mg", "space_group": "Pmc2_1", "property": "magnetic moments under pressure", "method": {"name": "r²SCAN, from cells of slightly less and more volume with the shape and atoms relaxed, at 0 K", "program": "dft", "known_error": "In our tests of r²SCAN on three strongly magnetic metals, the net moment's fall with pressure was within 12% of the measured one in two of them, but three times too small in YFe₂, and in 29 crystals whose d ln m/d ln V was 1 or more, another meta-GGA found no magnetic order in half, and typically differed by a factor of two in the rest."}, "caution": "The crystal's structure or ground state is in some doubt; see the notes after the results.", "values": {"log_moment_slope_with_log_volume": 0.05, "hydrostatic_bulk_modulus_GPa": 9.6}, "structure": {"cell": {"a": 4.511, "b": 10.477, "c": 19.749}, "sites": [["Ba", "2a", 0, 0.2187, 0], ["Ba", "2a", 0, 0.233, 0.4586], ["Ba", "2a", 0, 0.2481, 0.2254], ["Ba", "2b", 0.5, 0.0606, 0.832], ["Ba", "2b", 0.5, 0.4712, 0.6075], ["Sr", "2b", 0.5, 0.0677, 0.6238], ["Sr", "2b", 0.5, 0.4542, 0.8444], ["Mg", "2a", 0, 0.2828, 0.7249]], "relaxed_in": "r²SCAN", "starting_structure": "a calculated one from the Alexandria database"}, "ground_state": {"method": "r²SCAN", "program": "dft", "energy_above_hull_meV_per_atom": 31, "magnetic_order": "antiferromagnetic"}, "notes_on_the_results": {"notes": ["With 2% less and more volume (steps of 0.02 in ln V), and the shape and atoms relaxed, in the same magnetic order, the pressure changes by +0.20 and −0.19 GPa, which is a bulk modulus of 9.6 GPa. Each 1% of volume changes a by 0.31%, b by 0.34% and c by 0.35%.", "The integral of the spin density's size, which is 0.62 μB per atom, changes by −0.12% when squeezed and by +0.07% when stretched, so d ln m/d ln V is 0.05.", "The remaining notes are on the crystal's structure and ground state.", "The crystal's relaxation began in space group Pbam with 16 atoms in the primitive cell, and didn't keep that symmetry.", "DFT often gives a metal weak moments that the real one lacks, so this one's may not be real."]}, "run_times": {"this_property": ["r²SCAN relaxation in a fixed cell, 8 runs (32 atoms, 56 k-points, spin-polarised): from 4.6 min (1 step) to 19 min (4 steps) on 16 vCPUs, summing to 73 min."]}}